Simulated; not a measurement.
{"formula": "BaLa2PtO5", "space_group": "P4/mbm", "property": "point defect", "of": {"defect": "Ba on La's site"}, "method": {"name": "HSE06 supercell at one k-point, with the atoms held where r²SCAN left them after a search in PBEsol, and corrected for its size", "program": "VASP 6.6.1, with our DFT code for the band gap and the permittivities, and pydefect 0.10.1 for the correction", "known_error": "This sort of defect wasn't checked systematically, but donors' levels deeper than 0.1 eV were 0.3 eV from measured ones on average, and anion vacancies' 0.5 eV; it binds localised holes less deeply than our study in r²SCAN, by up to 2 eV in the widest gaps."}, "notes": ["Charges from +1 to −1 were calculated, in a supercell of 72 atoms whose images lie 11.4 Å apart. There, at one mean-value k-point, away from Γ, VASP relaxed eight defect structures with PBEsol, and then, with r²SCAN, the best at each charge that the defect held. A relaxation stops, often at its first step in the second functional, once it is predicted to gain under 4 meV more in the first or 8 meV in the second, and that gain is counted. One that runs out of steps may have up to 50 meV left. The size correction (after Kumagai and Oba) uses a static permittivity of 27 to 31 by axis.", "Only the nearest neighbours are listed, so longer bonds may be left out.", "In such a compound of Pt, HSE06's gap may be too wide as well as too narrow, and the levels' depths err with it.", "The remaining notes are on the crystal's structure and ground state.", "In our tests on compounds of Rh, Ir, Pd, Pt or Au with oxygen or a halogen, the gap in r²SCAN was typically 30 to 50% narrower than HSE06's, which may itself be too wide.", "With spin–orbit coupling a gap in r²SCAN is usually too narrow, so it needn't be nearer the real one than the gap without."], "caution": "Some of these results are doubtful; see the notes after them.", "values": {"host_band_gap_eV": 3.67, "stable_charges": [0, -1], "further_charges_may_be_stable": true, "transition_levels": [{"charges": "0/-1", "above_valence_band_eV": 0.4, "below_conduction_band_eV": 3.27}]}, "structure": {"cell": {"a": 6.908, "c": 5.945}, "sites": [["Ba", "2a", 0, 0, 0], ["La", "4h", 0.1753, 0.6753, 0.5], ["Pt", "2d", 0, 0.5, 0], ["O", "2b", 0, 0, 0.5], ["O", "8k", 0.3586, 0.8586, 0.2464]], "relaxed_in": "r²SCAN", "starting_structure": "a measured one from the Crystallography Open Database"}, "ground_state": {"method": "r²SCAN", "program": "our DFT code", "energy_above_hull_meV_per_atom": 0, "magnetic_order": "none"}, "notes_on_the_results": {"notes": ["VASP then ran HSE06 on two of the defect's structures and on the perfect cell, with the atoms held. Those are the states that were stable in r²SCAN or might become so, and the hybrid hasn't tested any other charge. The valence-band top is the perfect cell's highest level, moved by r²SCAN's step from its k-point to the true top, and the gap of 3.7 eV is HSE06's by our DFT code. These values leave out spin–orbit coupling, which narrows the ground state's gap by 0.14 eV.", "As the Fermi level rises through the gap, the defect's charge goes from 0 to −1. (0/−1) lies 0.40 eV above the valence-band top and 3.27 eV below the conduction-band bottom. No positive state was found to be stable in the gap (but no starting structure put a second hole into the first one's distortion).", "Counting from the valence-band top, the study from r²SCAN's energies, in the same gap, has (0/−1) at 0.58 eV. That study's energy at a charge of 0 isn't plain r²SCAN's, whose self-interaction tends to spread a carrier. The trapped hole's energy is taken from its orbital, as calculated in the same structure without that carrier.", "At a charge of −1, it has 8 O at 2.49 to 2.79 Å, where La had 8 O at 2.34 to 2.67 Å. At a charge of 0, with one unpaired electron and 61% of the atoms' spin on one Pt, it has 8 O at 2.49 to 2.79 Å, where La had 8 O at 2.34 to 2.67 Å.", "With self-interaction taken out, the study in r²SCAN traps a hole 0.58 eV from the valence-band top, at a charge of 0. Methods can differ by half an eV or more on such a carrier, even on one structure.", "Much of the conduction-band bottom lies on La, whose 4f levels r²SCAN misplaces, so the defect's levels are less sure than usual."]}, "run_times": {"this_property": ["Our DFT code, r²SCAN single point (18 atoms, 36 k-points): 10 s on 4 vCPUs (AMD EPYC).", "Our DFT code, HSE06 single point with band energies (18 atoms, 36 k-points, bands at 4 k-points): 2.1 min on 16 vCPUs (AMD EPYC).", "Our DFT code, r²SCAN single point with band energies (18 atoms, 5×5×5 k-mesh, bands at 4 k-points): 15 s on 4 vCPUs (AMD EPYC).", "Our DFT code, r²SCAN DFPT Γ-point phonons, permittivity and Born charges with their ground state (18 atoms, 36 k-points, further k-points of its own for the field's response): 43 s on 16 vCPUs (AMD EPYC).", "pydefect, finite-size charge corrections, 16 runs: 2 to 3 s each on 4 vCPUs (AMD EPYC), summing to 38 s.", "Its runs, timed or not, include those on the perfect crystal, and the semilocal search for the defect's structures."]}}